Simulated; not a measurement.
{"formula": "ErPdSb", "space_group": "F-43m", "property": "the elastic constants, and the bulk, shear and Young's moduli", "method": {"name": "small strains, starting from the crystal as relaxed in rVV10", "program": "VASP 6.6.1", "run_in": "rVV10", "as_run": ["VASP strained the relaxed crystal, in rVV10."], "in_general": "The cell is strained slightly along each independent direction, its atoms are relaxed, and the elastic constants are read from the stresses, in the ground state's own method and magnetic order. The moduli are Hill's means for a dense polycrystal at 0 K. They say how a perfect crystal gives at first, and nothing of when it yields or breaks. Our DFT code, VASP or ABINIT gives the forces and stresses, and our own scripts fit the constants to them. Outside our DFT code they also relax the atoms, and they correct VASP's stress for its cutoff.", "caveats": ["Our PAW files hold the 4f electrons of Er in the core, as those of a trivalent ion, so its 4f moments and levels are left out unless a method treats that shell by name."]}, "notes": ["VASP strained the relaxed crystal, in rVV10."], "values": {"bulk_modulus_in_GPa": 89, "shear_modulus_in_GPa": 41, "Young's_modulus_in_GPa": 106}, "structure": {"cell": {"a": 6.615}, "sites": [["Er", "4a", 0, 0, 0], ["Pd", "4c", 0.25, 0.25, 0.25], ["Sb", "4b", 0.5, 0.5, 0.5]], "relaxed_in": "rVV10", "starting_structure": "a calculated one from the Materials Project"}, "notes_on_the_results": {"notes": ["Elastic constants in GPa (atoms relaxed under strains of about 1%): C₁₁ = 135, C₁₂ = 65.4, C₄₄ = 45.2.", "A polycrystal, by Hill's mean: bulk modulus 88.6 GPa, shear modulus 40.7 GPa, Young's modulus 106 GPa, Poisson's ratio 0.30."]}, "run_times": {"this_calculation": ["The learned potential PET-OMat, finite-difference Hessian to precondition DFT's relaxation, 2 runs (3 atoms): 15 to 16 s each on 4 vCPUs (AMD EPYC).", "VASP, rVV10 relaxation in a fixed cell for the elastic constants, 2 runs (3 atoms, 16×16×16 k-mesh, 3 steps): 4.3 to 4.5 min each on 16 vCPUs (AMD EPYC).", "Together these used 2.4 vCPU-hours."]}}